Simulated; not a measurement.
{"formula": "La2CoRhN", "space_group": "P4/mmm", "property": "plasma frequency and Fermi velocity", "method": {"name": "r²SCAN", "program": "The DFT code and BoltzTraP2 26.3.1", "known_error": "In our tests on 28 metals, its plasma frequencies missed the measured ones by 13% in the median and were mostly too high, most of all in the magnets Fe and FeSn, at 1.7 and 2.6 times the measured."}, "notes": ["BoltzTraP2 interpolated the bands from 270 irreducible k-points. The sums over the Fermi surface are at 300 K, without spin–orbit coupling. The plasma frequency is Drude's, unscreened. All electrons are taken to have one mean free path λ, which isn't calculated. Correlations that make electrons heavier are left out.", "These are the figures of the magnetic order that is given, and can change much with that order.", "The remaining notes are on the crystal's structure and ground state.", "r²SCAN can give a metal moments that are too large, or that the real one lacks, and can choose the wrong order.", "r²SCAN puts the magnetic metals Cr, Fe and Co too low in energy beside many of their compounds, so this crystal's energy above the hull may be too high."], "values": {"plasma_frequency_eV": 2.82, "rms_fermi_velocity_1e5_m_per_s": 4.13, "resistivity_times_mean_free_path_1e-16_ohm_m2": 27.0, "lowest_plasma_frequency_eV": 2.03, "highest_plasma_frequency_eV": 3.95, "resistivity_times_mean_free_path_along_best_axis_1e-16_ohm_m2": 14.9, "resistivity_times_mean_free_path_along_worst_axis_1e-16_ohm_m2": 45.5}, "structure": {"cell": {"a": 5.154, "c": 3.653}, "sites": [["La", "2e", 0, 0.5, 0.5], ["Co", "1a", 0, 0, 0], ["Rh", "1c", 0.5, 0.5, 0], ["N", "1b", 0, 0, 0.5]], "relaxed_in": "r²SCAN", "starting_structure": "a calculated one from the Alexandria database"}, "ground_state": {"method": "r²SCAN", "program": "dft", "energy_above_hull_meV_per_atom": 168, "magnetic_order": "antiferromagnetic"}, "notes_on_the_results": {"notes": ["The plasma frequency is 2.03 eV in the ab plane and 3.95 along c, with a root mean square of 2.82. On their own k-mesh, these sums have 0.35 states per eV and atom at the Fermi level.", "The resistivity times λ is 45.5 × 10⁻¹⁶ Ω m² in the ab plane and 14.9 along c, with a harmonic mean of 27.0."]}, "run_times": {"this_property": ["r²SCAN single point with band energies, 5 runs (10 atoms, 448 k-points, spin-polarised): from 13 s (bands at 54 k-points) to 71 s (bands at 320 k-points) on 16 vCPUs, summing to 3.0 min.", "BoltzTraP2, band interpolation and Boltzmann transport, 3 runs (10 atoms, 14 bands): from 4 s (54 irreducible k-points) to 8 s (270 irreducible k-points) on 4 vCPUs (Intel Xeon), summing to 16 s.", "Together these used 49 vCPU-minutes."]}}